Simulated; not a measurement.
{"formula": "KNiVO4·H2O", "space_group": "Pmn2_1", "property": "effective masses", "method": {"name": "r²SCAN+U without spin–orbit coupling or phonons, as the bare bands' conductivity masses, averaged over each edge's carriers at 300 K", "program": "The DFT code and BoltzTraP2 26.3.1"}, "notes": ["A carrier's mass is the harmonic mean over directions.", "The distance to the next band is the least at one k-point, among the states within 0.1 eV of the edge.", "The moments are held in their order, which a real crystal may have lost at 300 K. Another order, even of nearly the same energy, can halve or double a heavy mass.", "Values are capped at 50 mₑ. A heavier mass is only rough, and the interpolation's noise can make it far too light.", "These masses can depend strongly on the U, and with the same U two codes differed by a quarter in one of our tests. Real carriers in such a crystal may hop as small polarons, which are left out.", "Coordinates of k are in the reciprocal axes of the conventional cell.", "The remaining notes are on the crystal's structure and ground state.", "In our tests on oxides of divalent Mn or Ni, the gap in r²SCAN with a U was mostly too narrow, by up to 1.8 eV.", "r²SCAN+U can choose the wrong magnetic order, or give one to a crystal that really has none."], "caution": "Some of these results are doubtful; see the notes after them.", "values": {"electron_mass_mₑ": 18, "electron_masses_by_direction_mₑ": {"along c": 11, "along b": 24, "along a": 31}, "electron_density_of_states_mass_mₑ": 13, "effective_density_of_conduction_states_at_300_K_per_cm3": 1.2e+21, "conduction_bottom_at": "zone-boundary point k = (0.5, 0, 0.5)", "distance_to_the_next_conduction_band_of_its_spin_eV": 0.0, "hole_mass_mₑ": 8.1, "hole_masses_by_direction_mₑ": {"along a": 3.7, "along c": 10, "along b": "over 50"}, "hole_density_of_states_mass_mₑ": 8.3, "effective_density_of_valence_states_at_300_K_per_cm3": 6e+20, "valence_top_at": "zone-boundary point k = (0, 0.5, 0.5)", "distance_to_the_next_valence_band_of_its_spin_eV": 0.15}, "structure": {"cell": {"a": 5.758, "b": 8.349, "c": 4.76}, "sites": [["K", "2a", 0, 0.0575, 0], ["Ni", "2a", 0, 0.4893, 0.1456], ["V", "2a", 0, 0.713, 0.5653], ["O", "2a", 0, 0.3013, 0.4384], ["O", "2a", 0, 0.6919, 0.9178], ["O", "2a", 0, 0.9099, 0.4979], ["O", "4b", 0.2425, 0.6179, 0.4176], ["H", "4b", 0.1333, 0.319, 0.563]], "relaxed_in": "r²SCAN+U (U = 2.4 eV on Ni and 1 eV on V)", "starting_structure": "a calculated one from the Open Quantum Materials Database"}, "ground_state": {"method": "r²SCAN+U", "program": "dft", "energy_above_hull_meV_per_atom": 13, "magnetic_order": "antiferromagnetic"}, "notes_on_the_results": {"notes": ["Holes, whose edge lies at the zone-boundary point k = (0, 0.5, 0.5): 3.70 mₑ along a, 10.0 along c and 690 along b, with a harmonic mean of 8.08. Their density-of-states mass, with all bands and valleys, is 8.33 mₑ. At the edge's own wavevector, the next band of its spin lies 0.27 eV lower. Among the states within 0.1 eV of the edge, that vertical distance falls to about 0.15 eV."], "on_the_method": {"known_error": "We have no test on magnets or on bands as narrow as its electrons' and holes', whose masses depend strongly on the functional and the U, and whose real carriers often hop as small polarons."}}, "run_times": {"this_property": ["r²SCAN+U single point with band energies, 5 runs (20 atoms, 180 k-points, spin-polarised): from 44 s (bands at 73 k-points) to 2.4 min (bands at 320 k-points) on 16 vCPUs (Intel Xeon), summing to 8.0 min.", "BoltzTraP2, band interpolation and Boltzmann transport (20 atoms, 14 bands, 349 irreducible k-points): 10 s on 4 vCPUs (AMD EPYC).", "Together these used 2.2 vCPU-hours."]}}